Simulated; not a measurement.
{"title": "Cl₂ breaking the Si–O back bond of (*O)₃SiF, on α-quartz SiO₂(10-10) with 7.6 vicinal silanols per nm²", "sort": "cleavage of a back bond", "process": "chemical etching, by neutral molecules or atoms in a vacuum, with no ions, light or solvent", "equation": "(*O)₃SiF + Cl₂(g) → (*O)₂SiClF + *OCl", "notation": "A star marks an atom that is bound to the rest of the solid, a dot a dangling bond, and (g) one molecule or atom in the gas.", "surface": "α-quartz SiO₂(10-10) with 7.6 vicinal silanols per nm². On the reacting Si atom, F took the place of OH.", "molecules": ["Cl₂, chlorine"], "series": [{"series": "A molecule breaks one of a surface atom's bonds (the proton's relay: none; the surface: α-quartz SiO₂(10-10) with 7.6 vicinal silanols per nm²; the site: 1; the bond: to *O (a back bond); the atom's end groups: F; the atom's bonds to the solid: 3)", "what_changes": "the etchant", "here": "Cl₂"}, {"series": "A molecule breaks one of a surface atom's bonds (the etchant: Cl₂; the proton's relay: none; the atom's end groups: F; the atom's bonds to the solid: 3; the kind of bond: one to the solid)", "what_changes": "the surface and its site", "here": "α-quartz SiO₂(10-10) with 7.6 vicinal silanols per nm²; site 1; (*O)₃SiF; bond to *O (a back bond)"}, {"series": "A molecule breaks one of a surface atom's bonds (the etchant: Cl₂; the proton's relay: none; the surface: α-quartz SiO₂(10-10) with 7.6 vicinal silanols per nm²; the site: 1; the atom's end groups at first: F; the kind of bond: one to the solid; the earlier steps' gas: HF)", "what_changes": "the number of earlier steps on that atom", "here": "0, (*O)₃SiF, bond to *O (a back bond)"}], "method": {"slab": "The slab was cut from the bulk crystal, with six planes of Si. Its lowest layers are held at the bulk's places, and their cut bonds are capped with OH. Its top was annealed with the learned potential PET-MAD-S 1.6, and r²SCAN+rVV10 then chose among several forms. For this record DFT relaxed all but the 50 held atoms of the slab's 119 (Si₃₀H₁₉O₆₉F), in a periodic cell of 11.12 by 11.80 Å at 85° (1.31 nm²) that is 25 Å high. The cell's sides and the held atoms' places were set beforehand, with our DFT code, another plane-wave PAW code.", "dft": "Plane-wave PAW DFT in VASP 6.6.1, with a cutoff of 500 eV, the Γ point alone, Gaussian smearing of 0.01 eV and a dipole correction. Each gas is one molecule in a box, at the same cutoff. The PAW datasets are VASP's Cl_h, F_GW_new, H_GW, O_GW_new and Si, whose projectors are applied in real space on slabs. Structures were converged on r²SCAN+rVV10's own forces, to 0.03 eV/Å unless a doubt says otherwise, by our optimiser, in which a learned potential only chooses the next point. Each energy is then a single point from a fresh start, with its total moment held at a whole number. Where a closed shell on a slab had orbitals that polarise easily, or a narrow gap, a start with opposed moments was tried too, and a triplet if that won, if the gap was narrow or, in r²SCAN+rVV10, if one atom had filled and empty levels close together. A molecule with a small gap was tried at other total moments. Other methods began from r²SCAN+rVV10's moments, and on a slab kept an open shell's total. The lowest state is given, and that search can miss a lower one. The values in HSE06-D3(BJ), rev-vdW-DF2 and RPBE are such single points on r²SCAN+rVV10's structures, and not those methods' own minima or saddles. RPBE has no dispersion term, so can put a state that dispersion binds, as it does a large adsorbed molecule, far too high. Short launches in RPBE start each run, seed its spins, and print the charges of r²SCAN+rVV10's orbitals, which they then hold still. Their energies and forces, of which VASP can warn, aren't used. HSE06's exact exchange is on VASP's coarser grid (PRECFOCK = Fast), which by an estimate puts about 1% of such cases off by 0.02 to 0.05 eV, or over 10% of a small value.", "search": "Paths were searched with the potential PET-MAD (PET-MAD-S 1.6, learned from r²SCAN without spin), with D3(BJ) added. From 3 choices of reacting atoms it relaxed 179 poses with the bonds half made, tried to climb from 26 of them to saddles, and drove the bonds from 16 other starts, and found 21 paths, repeats included. 4 of the lowest paths were then tried in DFT. The record gives one that runs downhill from the gas if there is one, and otherwise the lowest, preferring those without side reactions. Each saddle has a negative curvature in DFT, and was followed down on both sides. A lower path, or another reaction altogether, may exist. Any barrier between the gas and the path's start wasn't searched for in DFT. Beside those counts, a second search from 40 new starts, with another learned potential, offered DFT no further path. Paths that begin after some other reaction were refused. That was so for 2 of the first search's tries, so another reaction may come first. The lowest product was also sought by a second search, from new starts.", "clusters": "A value “on a cluster” is the slab's in HSE06-D3(BJ), plus the named method's less HSE06-D3(BJ)'s on H5Cl2FO3Si2, which is cut from each structure around the reacting atoms, with H on its 5 cut bonds. A gas is its own cluster. Those runs are PySCF's, all-electron and scalar-relativistic (X2C), with density fitting and no counterpoise correction. The functionals are in x2c-TZVPPall with added diffuse functions, and the VV10 and rVV10 terms are evaluated on densities that were converged without them. CCSD(T) is on restricted Hartree–Fock orbitals in x2c-TZVPPall, with a frozen core, and without the empty natural orbitals that MP2 and HSE06 hardly fill. MP2 adds those orbitals and the step to x2c-QZVPPall with diffuse functions, without extrapolating. Whatever the cluster leaves out, such as most of a molecule's binding by dispersion, stays the hybrid's. As a test of the cut, the change from r²SCAN+rVV10 to HSE06-D3(BJ) in the reaction energy differs by 0.11 eV between cluster and slab, or 5% of that value. In six steps of deposition, ωB97M-V's values on a cluster lay a mean 0.07 eV (6%) from its values on the whole slab in our DFT code, mostly binding more, and 0.19 eV (25%) for one adsorption.", "zero_point_terms": "They are harmonic, from the vibrations of 8 atoms at and around the reacting bonds, with all the others held. DFT's are from central differences of 0.03 Å, which soften the turning of an X–H, so that a free H₂'s or HF's reads up to about 200i cm⁻¹. "}, "known_errors": ["Where 17 saddles from the same search were set against experiments, mostly for small molecules on silicon and metals, r²SCAN+rVV10's energy from the gas was off by 0.38 eV on average (70% of their mean size), and too low in 16. Against seven measured activation energies of eliminations from silanes, halodisilanes and germanes in the gas, r²SCAN+rVV10 with zero-point terms was off by 0.18 eV on average (8%), and missed our mark on the changes between like reactions (0.28 eV off, or about 100% of their mean size). On those molecules ωB97M-V (7%) and CCSD(T) (5%) met our marks. The highest step of one atom's removal didn't predict the measured activation energies of eight whole etches of Si and SiO₂, and missed our mark. Three of those, all by halogens or their atoms, had a stage for which no path to a stable product was found, and the other five were off by 0.8 eV on average (about 80%). These checks, and any counts of repeated searches, are from calculations in our DFT code, another code. The quickest 26 of 28 steps that were searched afresh in both codes had the same sort of outcome, though in one a search found only a part of the path. Their r²SCAN+rVV10 barriers and other energies differed by a mean 0.018 eV (under 2%), and by at most 0.05 eV but for two reaction energies (0.13 and 0.28 eV), whose searches probably found different products. The other 2 weren't compared.", "In a random 44 steps with a whole barrier, a harder search from another seed moved that by a mean 0.04 eV (3%), and lowered no highest saddle by over 0.05 eV, but in two it found only a barrier 0.3 or 0.5 eV (5 or 48%) higher. Of eight with a partial or stray path, it lowered one by 1.05 eV (75% of those barriers' mean). Of 11 with no barrier, it gave a saddle in one. ", "Energies are electronic ones, extrapolated to no smearing, with no zero-point, thermal or entropy terms and no spin–orbit coupling. They hold for this slab and coverage, and the slab's size wasn't varied for this case."], "doubts": ["In this step both of the molecule's halves form new bonds. A step in which one atom is taken and the rest escapes as a radical wasn't searched, and may be easier."], "reacting_bonds": {"mechanism_searched": "The reacting Si atom gains Cl, and the O atom from which it parts gains Cl.", "site_and_mechanism": "directly", "bonds_to_form": ["Si71–Cl120", "O77–Cl121"], "bonds_to_break": ["Cl120–Cl121", "Si71–O77"]}, "outcome": "One saddle was found on the path.", "values": [{"quantity": "barrier", "definition": "The energy of the saddle less that of the path's start.", "eV": {"r²SCAN+rVV10": 3.73, "CCSD(T) on a cluster": null, "HSE06-D3(BJ)": 4.17, "rev-vdW-DF2": 3.6, "RPBE": 4.21, "ωB97M-V on a cluster": null}, "agreement": "The slab's 3 methods with dispersion span 0.57 eV, or 15% of r²SCAN+rVV10's value.", "zero_point_term_to_add_eV": {"r²SCAN+rVV10": -0.05}}, {"quantity": "saddle's energy from the gas", "definition": "The energy of the saddle less that of the reactants apart. It's negative where the saddle lies below the gas's level.", "eV": {"r²SCAN+rVV10": 3.36, "CCSD(T) on a cluster": null, "HSE06-D3(BJ)": 3.85, "rev-vdW-DF2": 3.27, "RPBE": 4.29, "ωB97M-V on a cluster": null}, "agreement": "The slab's 3 methods with dispersion agree on the sign, and span 0.58 eV, or 17% of r²SCAN+rVV10's value. RPBE, without dispersion, has the same sign as r²SCAN+rVV10.", "zero_point_term_to_add_eV": {"r²SCAN+rVV10": -0.03}}, {"quantity": "reverse barrier", "definition": "The energy of the saddle less that of the path's end.", "eV": {"r²SCAN+rVV10": 1.03, "CCSD(T) on a cluster": null, "HSE06-D3(BJ)": 1.35, "rev-vdW-DF2": 0.88, "RPBE": 0.85, "ωB97M-V on a cluster": null}, "agreement": "The slab's 3 methods with dispersion span 0.47 eV, or 46% of r²SCAN+rVV10's value.", "zero_point_term_to_add_eV": {"r²SCAN+rVV10": -0.05}}, {"quantity": "largest rise", "definition": "Each method's own largest rise from one state to a later one, between the reactants and the products, among the states that it calculated. In r²SCAN+rVV10 it's from the path's start to the saddle.", "eV": {"r²SCAN+rVV10": 3.73, "CCSD(T) on a cluster": null, "HSE06-D3(BJ)": 4.17, "rev-vdW-DF2": 3.6, "RPBE": 4.29, "ωB97M-V on a cluster": null}, "agreement": "The slab's 3 methods with dispersion span 0.57 eV, or 15% of r²SCAN+rVV10's value.", "zero_point_term_to_add_eV": {"r²SCAN+rVV10": -0.05}}, {"quantity": "adsorption energy", "definition": "The energy of the path's start less that of the reactants apart. It's negative where the gas binds, before it reacts. Only places near the reacting sites were searched.", "eV": {"r²SCAN+rVV10": -0.36, "CCSD(T) on a cluster": -0.32, "HSE06-D3(BJ)": -0.32, "rev-vdW-DF2": -0.33, "RPBE": 0.07, "ωB97M-V on a cluster": -0.32}, "agreement": "The slab's 3 methods with dispersion agree on the sign, and span 0.04 eV, or 11% of r²SCAN+rVV10's value. RPBE, without dispersion, has the opposite sign to r²SCAN+rVV10.", "zero_point_term_to_add_eV": {"r²SCAN+rVV10": 0.02}}, {"quantity": "reaction energy", "definition": "The energy of the path's end less that of the reactants apart. It's negative where the step releases energy. The product is the minimum in which this path ends, and may not be the lowest.", "eV": {"r²SCAN+rVV10": 2.34, "CCSD(T) on a cluster": 2.57, "HSE06-D3(BJ)": 2.51, "rev-vdW-DF2": 2.39, "RPBE": 3.44, "ωB97M-V on a cluster": 2.48}, "agreement": "The slab's 3 methods with dispersion agree on the sign, and span 0.17 eV, or 7% of r²SCAN+rVV10's value. RPBE, without dispersion, has the same sign as r²SCAN+rVV10.", "zero_point_term_to_add_eV": {"r²SCAN+rVV10": 0.02}}, {"quantity": "reaction energy to the lowest product found", "definition": "The same equation's energy, to the lowest product of a separate search over sites and conformers, which a learned potential proposed and DFT relaxed. No path to that product was calculated. This case's series take this value. Its route or site: directly. In it O56 is bonded to Si46 and Cl121; Si71 is bonded to F119, O65, O77 and Cl120; Cl120 is bonded to Si71; Cl121 is bonded to O56.", "eV": {"r²SCAN+rVV10": 1.63, "HSE06-D3(BJ)": 1.79, "rev-vdW-DF2": 1.66, "RPBE": 2.63}, "agreement": "The slab's 3 methods with dispersion agree on the sign, and span 0.16 eV, or 10% of r²SCAN+rVV10's value. RPBE, without dispersion, has the same sign as r²SCAN+rVV10."}], "rate_constants": {"about": "log₁₀ of rates in s⁻¹ over one saddle at one site, by harmonic transition-state theory. Each takes its method's energies, and r²SCAN+rVV10's quantum vibrations of the atoms that the zero-point terms cover, with those under 50 cm⁻¹ raised to that. The spread is that of the methods with dispersion. It isn't the whole error, since tunnelling, other paths, anharmonic motion and the other atoms' entropy are left out. None is given where a barrier is too low for the theory, or from a molecule that the method binds by under 3kT. They haven't been checked against measurements, and aren't rates of growth or etching.", "tables": [{"of": "From the gas over the saddle. It's for a free site and an ideal gas at 1 Torr, and holds while adsorbed molecules mostly desorb again. None is given where they would mostly fill the site.", "rates": [{"celsius": 25, "log10_per_second": {"r²SCAN+rVV10": -54.6, "HSE06-D3(BJ)": -62.9, "rev-vdW-DF2": -53.0, "RPBE": -70.2}, "spread_in_decades": 9.9}, {"celsius": 250, "log10_per_second": {"r²SCAN+rVV10": -30.1, "HSE06-D3(BJ)": -34.8, "rev-vdW-DF2": -29.2, "RPBE": -39.0}, "spread_in_decades": 5.6}, {"celsius": 600, "log10_per_second": {"r²SCAN+rVV10": -16.9, "HSE06-D3(BJ)": -19.7, "rev-vdW-DF2": -16.3, "RPBE": -22.2}, "spread_in_decades": 3.4}]}, {"of": "From the path's start over the saddle. The molecule can desorb instead, so this doesn't rank gases by how readily they react.", "rates": [{"celsius": 25, "log10_per_second": {"r²SCAN+rVV10": -50.4, "HSE06-D3(BJ)": -58.0, "rev-vdW-DF2": -48.3, "RPBE": null}, "spread_in_decades": 9.7}, {"celsius": 250, "log10_per_second": {"r²SCAN+rVV10": -23.6, "HSE06-D3(BJ)": -28.0, "rev-vdW-DF2": -22.4, "RPBE": null}, "spread_in_decades": 5.6}, {"celsius": 600, "log10_per_second": {"r²SCAN+rVV10": -9.3, "HSE06-D3(BJ)": -11.9, "rev-vdW-DF2": -8.6, "RPBE": null}, "spread_in_decades": 3.3}]}, {"of": "Backwards from the path's end over the saddle.", "rates": [{"celsius": 25, "log10_per_second": {"r²SCAN+rVV10": -3.6, "HSE06-D3(BJ)": -9.0, "rev-vdW-DF2": -1.0, "RPBE": -0.6}, "spread_in_decades": 8.0}, {"celsius": 250, "log10_per_second": {"r²SCAN+rVV10": 3.7, "HSE06-D3(BJ)": 0.6, "rev-vdW-DF2": 5.1, "RPBE": 5.4}, "spread_in_decades": 4.5}, {"celsius": 600, "log10_per_second": {"r²SCAN+rVV10": 7.6, "HSE06-D3(BJ)": 5.7, "rev-vdW-DF2": 8.5, "RPBE": 8.6}, "spread_in_decades": 2.8}]}]}, "notes": ["The search met a form of the surface 0.05 eV below the one that it began from, and energies count from the lower. A state that doesn't share that form may be too high by about as much.", "CCSD(T) on a cluster gave no energy for the saddle. A closed shell or a doublet on the cluster can't stand for the slab's spin.", "ωB97M-V on a cluster gave no energy for the saddle. A closed shell or a doublet on the cluster can't stand for the slab's spin."], "states": {"about": "All of these are r²SCAN+rVV10's, unless a key names another method. An atom's number is its place in the cell, and a bonded neighbour is any atom within about 1.3 times the sum of the covalent radii, which at a saddle can be a mere contact. Energies count from the surface before the step, with any arriving gas far away. An imaginary wavenumber is from DFT's curvature along a direction that the optimiser's model gave, so its size is roughly a lower limit. An atom's moment is that within its Voronoi cell. A slab's gap and edges are those of the whole thin slab at its k-points, surface states and underside included, so they aren't the material's own. Where a molecule has no bound empty level, its LUMO is a state of its box. The dipole is the whole cell's, and is positive where its positive end is on top. Bader's charges are from VASP's smooth valence density, in basins that critic2 found, and in tests lay up to 0.23 e from those of our DFT code (about 6% of Si's, and 10% of H's). ", "in_order": [{"state": "the surface before the step", "is": "a minimum", "lengths_Å": {"Si71–O77": 1.6}, "bonded_neighbours_Å": {"Si71": "F119 1.59, O77 1.60, O56 1.61, O65 1.61", "O77": "Si71 1.60, Si67 1.62"}, "bader_charges_e": {"Si71": 3.26, "O77": -1.63}, "gap_eV": {"r²SCAN+rVV10": 6.22, "HSE06-D3(BJ)": 7.33}, "band_edges_from_the_vacuum_eV": {"r²SCAN+rVV10": {"highest_filled": -8.17, "lowest_empty": -1.96}, "HSE06-D3(BJ)": {"highest_filled": -9.11, "lowest_empty": -1.77}}, "dipole_e_Å": -0.18, "angles_deg": {"Si71–O77–Si67": 138}}, {"state": "the arriving gas", "is": "a molecule of Cl₂", "lengths_Å": {"Cl120–Cl121": 1.99}, "bonded_neighbours_Å": {"Cl120": "Cl121 1.99", "Cl121": "Cl120 1.99"}, "bader_charges_e": {"Cl120": 0.0, "Cl121": 0.0}, "homo_lumo_gap_eV": {"r²SCAN+rVV10": 3.5, "HSE06-D3(BJ)": 4.8}}, {"state": "the path's start", "is": "a minimum", "energy_eV": -0.36, "lengths_Å": {"Si71–Cl120": 5.16, "O77–Cl121": 4.86, "Cl120–Cl121": 2.01, "Si71–O77": 1.6}, "bonded_neighbours_Å": {"Si71": "F119 1.59, O77 1.60, O56 1.61, O65 1.61", "O77": "Si71 1.60, Si67 1.62", "Cl120": "Cl121 2.01", "Cl121": "Cl120 2.01"}, "bader_charges_e": {"Si71": 3.26, "O77": -1.63, "Cl120": 0.01, "Cl121": -0.03, "sum over the atoms from the gas": -0.02}, "gap_eV": {"r²SCAN+rVV10": 3.56, "HSE06-D3(BJ)": 4.88}, "dipole_e_Å": -0.19}, {"state": "the saddle", "is": "a saddle", "energy_eV": 3.36, "lengths_Å": {"Si71–Cl120": 2.17, "O77–Cl121": 2.11, "Cl120–Cl121": 2.71, "Si71–O77": 1.88}, "angles_deg": {"Cl121–Cl120–Si71": 87, "O77–Si71–Cl120": 85, "Cl120–Cl121–O77": 68, "Si71–O77–Cl121": 116}, "imaginary_wavenumber_per_cm": 414, "bonded_neighbours_Å": {"Si71": "O56 1.61, O65 1.63, O77 1.88, F119 1.64, Cl120 2.17", "O77": "Si67 1.69, Si71 1.88", "Cl120": "Si71 2.17", "Cl121": "none"}, "bader_charges_e": {"Si71": 3.21, "O77": -1.23, "Cl120": -0.53, "Cl121": 0.11, "sum over the atoms from the gas": -0.42}, "moments_muB": {"cell": 0.0, "O77": 0.28, "Cl120": -0.27}, "gap_eV": {"r²SCAN+rVV10": 0.78, "HSE06-D3(BJ)": 1.74}, "dipole_e_Å": -0.09}, {"state": "the path's end", "is": "a minimum", "energy_eV": 2.34, "lengths_Å": {"Si71–Cl120": 2.04, "O77–Cl121": 1.7, "Cl120–Cl121": 3.08, "Si71–O77": 2.61}, "bonded_neighbours_Å": {"Si71": "O56 1.59, O65 1.61, F119 1.59, Cl120 2.04", "O77": "Si67 1.68, Cl121 1.70", "Cl120": "Si71 2.04", "Cl121": "O77 1.70"}, "bader_charges_e": {"Si71": 3.19, "O77": -1.05, "Cl120": -0.74, "Cl121": 0.22, "sum over the atoms from the gas": -0.51}, "gap_eV": {"r²SCAN+rVV10": 3.84, "HSE06-D3(BJ)": 5.34}, "dipole_e_Å": -0.17}]}, "structures": {"about": "Positions in Å of the reacting groups and the atoms that hold them, with the vacuum along +z. The minima and saddles are r²SCAN+rVV10's. The slab is periodic in its plane, so two bonded atoms may be printed a cell apart.", "the path's start": "O56 4.61 10.93 12.48; O65 2.60 9.31 13.25; Si67 5.30 7.21 13.55; Si71 4.04 9.94 13.61; O77 5.06 8.76 13.95; F119 3.89 10.82 14.93; Cl120 6.17 13.47 16.71; Cl121 5.75 11.78 17.70", "the saddle": "O56 4.58 10.65 12.38; O65 2.43 9.31 13.63; Si67 5.13 7.34 13.58; Si71 3.69 10.34 13.68; O77 4.83 8.91 14.11; F119 2.82 11.72 13.52; Cl120 4.35 11.19 15.56; Cl121 5.35 8.74 16.15", "the path's end": "O56 4.78 10.71 12.55; O65 2.55 9.44 13.50; Si67 5.27 7.07 13.63; Si71 3.61 10.64 13.62; O77 4.94 8.54 14.39; F119 2.78 11.95 13.29; Cl120 4.21 11.16 15.50; Cl121 5.58 8.45 15.97"}, "run_times": ["search for the lowest product with the learned potential PET-MAD and D3(BJ), 2 runs (121 atoms): 530 to 788 s each on 16 vCPUs (AMD EPYC).", "search for the step's paths with the learned potential PET-MAD and D3(BJ) (121 atoms): 5,389 s on 16 vCPUs (AMD EPYC).", "starts for a second search with the learned potential PET-MAD and D3(BJ) (121 atoms): 535 s on 8 vCPUs (AMD EPYC).", "searches for saddles and their ends with a learned potential, and not DFT (121 atoms): 123 s on one shared H100.", "first guesses at the step's saddles with the learned potential PET-MAD and D3(BJ) (121 atoms): 619 s on 16 vCPUs (AMD EPYC).", "relaxations with a learned potential, and not DFT (121 atoms): 48 s on one shared H100.", "checks of the proposed structures with the learned potential PET-MAD and D3(BJ) (121 atoms): 29 s on 8 vCPUs (Intel Xeon).", "single points of a molecule or a capped cluster in HSE06-D3(BJ), ωB97M-V, r²SCAN+rVV10, in a triple-zeta basis, in PySCF, 4 runs (2 to 13 atoms): 11 to 84 s each on 8 vCPUs (AMD EPYC, Intel Xeon).", "CCSD(T) of a molecule or a capped cluster in a triple-zeta basis, with MP2 in a quadruple-zeta one, in PySCF, 2 runs (2 to 11 atoms): 8 to 86 s each on 8 vCPUs (AMD EPYC, Intel Xeon).", "CCSD(T) of a molecule or a capped cluster in a triple-zeta basis, with MP2 in a quadruple-zeta one, in PySCF, 2 runs (13 atoms): 372 to 377 s each on 16 vCPUs (AMD EPYC)."]}